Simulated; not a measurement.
{"formula": "Cr2Cu2As3O", "space_group": "P4/nmm", "property": "altermagnetism and spin splitting", "method": {"name": "r²SCAN+rVV10", "program": "dft", "known_error": "Its classing of a given order agreed with a second analysis for all 137 antiferromagnets in our tests, so it is as sure as the calculated order and structure."}, "notes": ["The remaining notes are on the crystal's structure and ground state.", "r²SCAN+rVV10 can give a metal moments that are too large, or that the real one lacks, and can choose the wrong order."], "caution": "The crystal's structure or ground state is in some doubt; see the notes after the results.", "structure": {"origin_choice": 2, "cell": {"a": 3.831, "c": 17.221}, "sites": [["Cr", "2c", 0.25, 0.25, 0.117], ["Cr", "2c", 0.25, 0.25, 0.4734], ["Cu", "4f", 0.75, 0.25, 0.2477], ["As", "2a", 0.75, 0.25, 0], ["As", "2c", 0.25, 0.25, 0.3308], ["As", "2c", 0.25, 0.25, 0.8428], ["O", "2b", 0.75, 0.25, 0.5]], "relaxed_in": "r²SCAN+rVV10", "starting_structure": "a calculated one, made by putting other elements into a structure from the Materials Project or the Crystallography Open Database and relaxing it with the learned potential PET-OMat"}, "values": {"is_altermagnet": false, "largest_spin_moment_within_a_sphere_μB": 3.49}, "ground_state": {"method": "r²SCAN+rVV10", "program": "dft", "energy_above_hull_meV_per_atom": 224, "magnetic_order": "antiferromagnetic"}, "notes_on_the_results": {"notes": ["In the calculated order, spins are opposed in all of the Cr2–Cr2 pairs at 2.86 Å and in none of the Cr1–Cr1 pairs at 3.83 Å. An element's sites are numbered as they come in the structure. The real crystal's pattern can be another.", "It isn't an altermagnet, since a translation takes one spin's atoms to the other's, which makes the two spins' bands the same at every k-point. None of the orders that were searched is one.", "The remaining notes are on the crystal's structure and ground state.", "The crystal's relaxation moved far from the starting structure.", "The crystal's strongest bonds, judged by their lengths, formed layers before its relaxation, and now form a three-dimensional network."]}}